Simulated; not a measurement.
{"fragment": "NiCp(NO)", "formula": "NiC5H5NO", "covered_by": "CH3*, 6 in the cell, or 6.4 a nm²", "abbreviations": {"Cp": "cyclopentadienyl, C5H5"}, "face": "NiAl(110)", "about": "Part of a network of reactions for the thermal atomic layer deposition of NiAl on itself. The slab was cut from the crystal at rev-vdW-DF2's lattice (a = 2.881 Å), and is 6.2 Å thick, with its lowest 50% of atoms held and Al and Ni outermost. In rev-vdW-DF2 it had the lowest surface energy of 8 endings of 5 low-index faces that aren't polar, each in its smallest cell, at chemical potentials midway between those of the film's equilibria with its two neighbouring solids. In rev-vdW-DF2's tests of this slab with Cl, CO and an adatom, a finer k-mesh than the energies' moved an energy of adsorption by up to 0.02 eV (1.2%), a wider cell (where the site was the same) by 0.01 eV (1.1%), and more held layers by 0.04 eV (2.9%), where the percentages are of those energies' mean size.", "method": "Plane-wave PAW DFT in our DFT code. rev-vdW-DF2 made the structures and vibrations, from starts that learned potentials proposed, and r²SCAN+rVV10, optB88-vdW and RPBE are single points on those structures. optB88-vdW is close kin to rev-vdW-DF2, so their agreement shows little. RPBE has no dispersion, so it binds large fragments too weakly, to the slab and to each other. A star marks what is adsorbed. Energies are electronic, with no zero-point energy unless they say so. PET-MAD ran with D3 dispersion. The slab is Al32Ni32, with its lowest 32 atoms held, in a cell of 0.94 nm² by 25 Å, with a dipole correction. Its k-mesh is 2×2 shifted for structures and 3×3 for energies, which are extrapolated from a Gaussian smearing of 0.2 eV. Each energy had a search for lower electronic states. rev-vdW-DF2's also tested for a magnet, and the other methods have spin only where it found one. In a bond or a structure the slab's atoms are marked (s) and the layer's (l), and z is from the slab's highest atom under the layer alone. Atoms count as bonded within 1.22 times the sum of their covalent radii plus 0.1 Å, and hollows of different stacking aren't told apart. Wavenumbers are with the slab held still, so by the reduced mass the stretch of a bond to one of its atoms is too low, by up to about half where that atom is much the lighter. The layer is held still too, so the stretch of a heavy atom's bond to one of its light atoms can be several times too low. The layer's copies are spectators, and whatever the equation names is added to them. Every structure has that same count, which stay whole on the slab but are arranged anew, and its energy is taken against the layer alone, as its own search arranged it, which needn't be the lowest way. What is added can squeeze the spectators into the rest of a small cell, which can cost more than on a wide face at this coverage. Only a metal atom that is added, bare or in a complex, may bond to spectators, and not if one of its ligands is their like. Any other bond to one counts as another species, and so as another step. Whether such a layer would form, or last at a process's temperature, isn't tested here.", "the_layer_alone_in_rev-vdW-DF2": {"copies_by_their_bonds": {"C to 1 Al and 2 Ni": 4, "C to 1 Al": 2}}, "known_errors": ["Against 9 binding energies of H, O and small molecules on Ru, Rh and Ir, derived from measurements, the mean absolute error was 0.33 eV (29% of the mean size) in rev-vdW-DF2, 0.49 (43%) in r²SCAN+rVV10, 0.33 (29%) in optB88-vdW and 0.29 (25%) in RPBE. In rev-vdW-DF2, all of them were too strong. RPBE's error is mostly that of NH₃ and two alkanes, which it binds too weakly or not at all. In rev-vdW-DF2, 7 differences between them of over 0.2 eV (0.61 on average) were 25% off, and 100% had the right sign. So rev-vdW-DF2 missed our pass mark (0.2 eV and 25%, with differences under 50% off and 85% right in sign). Trends between faces are barely tested. No measured case had a halogen, a precursor or a large ligand, or was on Mo or a compound.", "In all 26 whole reactions that were checked against tabulated enthalpies (of metal halides, carbonyls and RuO₄), all four methods put the way from the gaseous precursor to the film too far uphill, by a mean 1.6 to 1.9 eV a molecule (47% to 57% of the mean size). Their spread doesn't show this error, and how it's shared among the steps is unknown.", "That check is of clean faces. Among spectators only two values were checked, water's binding among O on Ru and CO's barrier to burning among O on Rh (with 0.44 of a layer, against the measured 0.5), and the mean absolute error was 0.18 eV (20% of the mean size) in rev-vdW-DF2, 0.33 (37%) in r²SCAN+rVV10, 0.18 (21%) in optB88-vdW and 0.27 (30%) in RPBE. These are too few for a pass.", "A lower arrangement may exist. A fragment that is no step's reactant has seldom had such a start.", "Of 161 random states and tops on covered faces, a search twice as long from another seed found one lower by over 0.1 eV for 29 (18%), by 1.12 eV at most, and only a higher one for 25. It found one for 1 of the 2 that had none.", "In 14 random cases with no spin in the narrower cells, VASP's r²SCAN+rVV10 gave the saddles' heights over their two ends within 0.008 eV of this program's on average (1.0% of their mean size), and 0.04 eV at worst."], "search": "The learned potential PET-MAD relaxed 56 starts, and then 32 changes to the lowest. The starts brought the free molecule down onto the layer or into a hole in it, or took its poses from the clean face, so a lower form may lie behind a barrier. Another learned potential relaxed the lowest again. DFT relaxed 6 of the proposed structures.", "reaction": "NiCp(NO)(g) → NiCp(NO)*", "its_energy_eV": {"covered": {"rev-vdW-DF2": -1.64, "r²SCAN+rVV10": -1.94, "optB88-vdW": -1.9, "RPBE": 0.47, "range": "2.41 eV, 162% of their mean size (0.30 eV without RPBE)", "signs": "differ, but only by RPBE's"}, "clean": {"rev-vdW-DF2": -2.1, "r²SCAN+rVV10": -2.5, "optB88-vdW": -2.23, "RPBE": -0.57}}, "rise_from_the_clean_face_eV": {"rev-vdW-DF2": 0.46, "r²SCAN+rVV10": 0.57, "optB88-vdW": 0.33, "RPBE": 1.05, "range": "0.72 eV, 120% of their mean size (0.24 eV without RPBE)", "signs": "agree"}, "entrance": "PET-MAD pressed the molecule through the layer onto the slab and lifted it off in several ways, and DFT relaxed only the highest point of the lowest one or two, with the height of its centre held and springs that keep its bonds from stretching far, which can raise it. A point whose layer then moved by over 0.8 Å is passed over, so the easiest way in may be lower. It lay 5.2 Å from the slab, and at -0.22 eV against the free molecule in rev-vdW-DF2. So no clear barrier over the gas was seen, but the potential may hide one further in.", "in_rev-vdW-DF2": {"bonded": "Ni to 1 Al and 1 Ni; N to 1 Al and 1 Ni; O to 1 Al and 1 Ni", "bonded_on_the_clean_face": "Ni to 1 Al and 2 Ni; N to 2 Al and 1 Ni; O to 1 Al", "bonds_to_the_slab_Å": {"Ni1–Ni(s)": [2.43], "Ni1–Al(s)": [2.66], "N12–Ni(s)": [1.85], "N12–Al(s)": [1.91], "O13–Al(s)": [1.89], "O13–Ni(s)": [2.09]}, "own_bonds_Å": {"Ni1–C2": 2.18, "Ni1–C4": 2.09, "C2–C4": 1.44, "Ni1–C6": 2.1, "C4–C6": 1.42, "Ni1–C8": 2.15, "C6–C8": 1.43, "Ni1–C10": 2.23, "C2–C10": 1.41, "C8–C10": 1.43, "Ni1–N12": 1.83, "N12–O13": 1.48}, "bader_charge_e": -1.68, "bader_charges_e": {"Ni1": 0.35, "C2": -0.09, "C4": -0.1, "C6": -0.11, "C8": -0.13, "C10": -0.09, "N12": -0.85, "O13": -0.9}, "work_function_eV": {"the_layer_alone": 3.91, "with_it": 4.09}, "wavenumbers_cm-1": "75 89 101 128 140 154 224 271 286 333 378 418 550 563 574 685 707 761 785 806 815 816 871 876 986 1005 1040 1041 1114 1242 1332 1333 1400 1423 3125 3133 3141 3148 3160", "to_the_nearest_spectators_Å": ["O13–H(l) 2.46", "C8–H(l) 2.58", "C6–H(l) 2.60"], "structure_Å": "Ni1 0.00 0.00 1.84; C2 1.05 -0.17 3.74; H3 2.13 -0.08 3.86; C4 0.13 0.93 3.71; H5 0.40 1.98 3.82; C6 -1.19 0.41 3.53; H7 -2.11 0.99 3.52; C8 -1.07 -1.01 3.41; H9 -1.89 -1.71 3.31; C10 0.31 -1.36 3.58; H11 0.71 -2.37 3.55; N12 1.03 1.06 0.77; O13 2.48 1.20 0.99; Al(s) -1.68 0.05 -0.21; Ni(s) 0.69 -0.27 -0.47; Al(s) 0.14 2.38 -0.29; Al(s) 3.29 0.11 -0.32; Ni(s) 2.75 2.59 -0.54; H(l) 4.56 1.39 2.29; H(l) -0.98 -2.87 1.63; H(l) -3.20 -0.20 2.00"}, "run_times": ["a search for a fragment's layers with the learned potential PET-MAD (128 atoms): 3,520 s on 16 vCPUs (AMD EPYC).", "anneals by molecular dynamics, and relaxations with a learned potential, and not DFT (88 atoms): 112 s on one shared H100.", "relaxations with a learned potential, and not DFT, 2 runs (88 to 101 atoms): 1 to 2 s each on one shared H100.", "rev-vdW-DF2 relaxation of a slab in our DFT code, 11 runs (88 to 101 atoms): 38 to 612 s each on 16 vCPUs (AMD EPYC, Intel Xeon).", "rev-vdW-DF2 single point on a slab in our DFT code, with a search for lower electronic states, 8 runs (88 to 101 atoms): 23 to 339 s each on 16 vCPUs (AMD EPYC, Intel Xeon).", "a search for a fragment's poses with the learned potential PET-MAD (77 atoms): 997 s on 16 vCPUs (AMD EPYC).", "a search for a fragment's poses among spectators with the learned potential PET-MAD (101 atoms): 1,146 s on 16 vCPUs (AMD EPYC).", "r²SCAN+rVV10 single point on a slab in our DFT code, with a search for lower electronic states, 4 runs (88 to 101 atoms): 100 to 185 s each on 16 vCPUs (AMD EPYC, Intel Xeon).", "optB88-vdW single point on a slab in our DFT code, with a search for lower electronic states, 4 runs (88 to 101 atoms): 39 to 112 s each on 16 vCPUs (AMD EPYC, Intel Xeon).", "RPBE single point on a slab in our DFT code, with a search for lower electronic states, 4 runs (88 to 101 atoms): 23 to 136 s each on 16 vCPUs (AMD EPYC, Intel Xeon).", "rev-vdW-DF2 force constants of an adsorbate by finite differences in our DFT code, 3 runs (101 atoms): 347 to 464 s each on 16 vCPUs (AMD EPYC, Intel Xeon).", "rev-vdW-DF2 relaxation with a molecule's height held in our DFT code, with the learned potential PET-MAD choosing the steps, 2 runs (101 atoms): 203 to 320 s each on 16 vCPUs (AMD EPYC, Intel Xeon)."]}